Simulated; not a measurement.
{"conductor": "TiN (rock salt)", "boundary": "Σ5 (110)/(7-10)[001] asymmetric tilt boundary", "disorientation_deg": 36.9, "series": ["The resistance of grain boundaries in TiN (rock salt): the misorientation of the (310) twin, on other planes through [001]", "The resistance of the Σ5 (110)/(7-10)[001] asymmetric tilt boundary in cubic conductors"], "method": "Landauer transmission at zero bias between two semi-infinite perfect crystals, from plane-wave PAW DFT in our DFT code, in r²SCAN, PBEsol and LAK (the meta-GGA of Lebeda, Aschebrock and Kümmel), all on one structure. The junction's potential comes from a slab of 364 atoms, with about 15 Å or more of each crystal, k-points that span 57 Å or more, Fermi–Dirac occupations at 300 K and no search for lower electronic states. Each crystal's potential comes from a bulk run of its own. The plane waves fade out smoothly around 510 eV in r²SCAN, 480 eV in PBEsol and 570 eV in LAK. The conductance per area, G, is averaged over the electrons' energies at 300 K, with the atoms at rest, and is summed over 204 inequivalent k-points in r²SCAN, which the program refined. With G₁ and G₂ the perfect crystals' ballistic conductances, the specific resistance is 1/G − (1/G₁ + 1/G₂)/2, a formula that takes the arriving electrons' directions to be randomised. 1 fΩ m² is 10⁻¹⁵ Ω m². In r²SCAN, PBEsol and LAK we left out the program's second self-consistent run, at 300 K and on refined k-points.", "structure_found_by": "The clean boundary is flat, ordered and at 0 K. 2,034 trials on interatomic potentials, ranked by the learned potential PET-MAD, proposed its forms, at the crystal's own composition. r²SCAN relaxed the best in a periodic bicrystal, whose boundaries are about 13 Å apart, and this is the lowest that ended soundly, or the simplest that ties with it. It was then set between two perfect crystals at r²SCAN's lattice, which were held at the offset of that bicrystal's grains, and r²SCAN relaxed the 25 Å between them again, in a slab with about 7 Å or more of each.", "tests": "On 15 ordered grain boundaries in 11 conductors, 25 Å of each crystal in the slab changed the resistance by at most 0.5%. Relaxing a region about 10 Å thicker around each of those boundaries changed its resistance by at most 2%. As a second code, SIESTA with TBtrans repeated 200 of our smaller ordered boundaries in PBEsol, on the same structures and by the same formula. Of those, 95 had a guest, and 183 were drawn at random. It gave no result on 2 more. Our DFT code's whole resistance differed from SIESTA's by a median 1.3%, and by at most 20%.", "lab_check": "We found no usable measurement of the resistance of a boundary or fault in such a compound. On elemental metals' clean boundaries this method missed its lab check, as in earlier studies, since real polycrystals resisted up to several times as much.", "doubts": ["Some of these results are doubtful; see the notes after them."], "results": {"r²SCAN": {"specific_resistance_fOhm_m2": 1.91, "conductance_per_fOhm_m2": 0.3645, "perfect_crystal's_ballistic_conductance_per_fOhm_m2": {"lower grain": 1.26, "upper grain": 1.14}, "percent_of_channels_reflected": {"lower grain": 71.1, "upper grain": 68.1}, "percent_that_must_reflect_for_want_of_a_channel_at_the_same_wavevector_of_this_cell": {"lower grain": 10.0, "upper grain": 1.0}, "program's_estimate_of_the_k_sum's_error_in_the_conductance_percent": 0.6}, "PBEsol": {"specific_resistance_fOhm_m2": 1.82, "conductance_per_fOhm_m2": 0.3759, "perfect_crystal's_ballistic_conductance_per_fOhm_m2": {"lower grain": 1.26, "upper grain": 1.14}, "percent_of_channels_reflected": {"lower grain": 70.1, "upper grain": 67.0}, "percent_that_must_reflect_for_want_of_a_channel_at_the_same_wavevector_of_this_cell": {"lower grain": 10.0, "upper grain": 1.0}, "program's_estimate_of_the_k_sum's_error_in_the_conductance_percent": 0.6}, "LAK": {"specific_resistance_fOhm_m2": 1.95, "conductance_per_fOhm_m2": 0.3597, "perfect_crystal's_ballistic_conductance_per_fOhm_m2": {"lower grain": 1.26, "upper grain": 1.15}, "percent_of_channels_reflected": {"lower grain": 71.5, "upper grain": 68.7}, "percent_that_must_reflect_for_want_of_a_channel_at_the_same_wavevector_of_this_cell": {"lower grain": 10.0, "upper grain": 1.0}, "program's_estimate_of_the_k_sum's_error_in_the_conductance_percent": 0.5}}, "range_across_methods_as_percent_of_their_mean": 6.6, "resistivity_that_one_such_boundary_across_a_line_every_10_nm_would_add_uOhm_cm": {"r²SCAN": 19.1, "PBEsol": 18.2, "LAK": 19.5}, "copper_calculated_likewise": {"boundary": "Σ5 (210)[001] symmetric tilt boundary", "specific_resistance_fOhm_m2": {"r²SCAN": 0.142, "PBEsol": 0.14, "LAK": 0.146}, "this_boundary's_over_that": {"r²SCAN": 13, "PBEsol": 13, "LAK": 13}}, "the_boundary": {"about": "In r²SCAN, for the clean boundary in the periodic bicrystal. A bond joins unlike atoms within 2.64 Å. An atom is disturbed if its neighbours lie, as a root mean square, over a tenth of the shortest bond from their places in either grain. The grains are distorted even in their middles, so the bicrystal's two boundaries interact. ", "lattice_constants_A": [4.232, 4.232, 4.232], "energy_J_m2": 2.018, "excess_volume_A3_per_A2": 0.86, "repeat's_area_A2": 63.3, "the_boundary's_plane_is": "no mirror or glide plane", "disturbed_atoms_per_nm2": 63.2, "net_bonds_missing_per_nm2": 18.9, "shortest_distances_A": {"bicrystal": {"N–N": 2.78, "N–Ti": 1.94, "Ti–Ti": 2.76}, "bulk": {"N–N": 2.99, "N–Ti": 2.12, "Ti–Ti": 2.99}}}, "its_electrons": {"method": "r²SCAN", "percent_reflected_at_0.15_eV_below_the_Fermi_level_at_it_and_0.15_eV_above": [70, 70, 69], "least_and_most_Bader_charge_e": {"between_the_crystals": {"N": [-1.88, -1.7], "Ti": [1.58, 1.94]}, "in_the_lower_crystal": {"N": -1.83, "Ti": 1.83}}}, "structure": {"repeat_in_the_plane_A": [[4.2322, 0.0, 0.0], [0.0, 14.963, 0.0]], "lower_crystal": {"fills_the_heights_below_A": -0.06, "vectors_A": [[0.0, -2.9926, 0.0], [4.2322, 0.0, 0.0], [-2.1161, 1.4963, 1.4963]], "atoms_A": [["Ti", 1.058, 11.222, 5.177], ["N", 3.174, 11.222, 8.17]]}, "atoms_between_A": [["N", 1.058, 3.735, 0.679], ["N", 1.058, 0.746, 0.682], ["N", 1.058, 12.722, 0.683], ["N", 1.058, 9.729, 0.678], ["N", 1.058, 6.73, 0.678], ["Ti", 3.174, 6.735, 0.659], ["Ti", 3.174, 3.738, 0.668], ["Ti", 3.174, 0.743, 0.669], ["Ti", 3.174, 12.718, 0.673], ["Ti", 3.174, 9.729, 0.671], ["N", 3.174, 5.235, 2.175], ["N", 3.174, 2.237, 2.178], ["N", 3.174, 14.21, 2.181], ["N", 3.174, 11.224, 2.178], ["N", 3.174, 8.232, 2.175], ["Ti", 1.058, 8.231, 2.161], ["Ti", 1.058, 5.232, 2.164], ["Ti", 1.058, 2.238, 2.177], ["Ti", 1.058, 14.215, 2.184], ["Ti", 1.058, 11.221, 2.174], ["N", 1.058, 6.733, 3.661], ["N", 1.058, 3.728, 3.663], ["N", 1.058, 0.736, 3.677], ["N", 1.058, 12.721, 3.687], ["N", 1.058, 9.736, 3.681], ["Ti", 3.174, 9.737, 3.682], ["Ti", 3.174, 6.733, 3.679], ["Ti", 3.174, 3.73, 3.687], ["Ti", 3.174, 0.735, 3.689], ["Ti", 3.174, 12.714, 3.691], ["N", 3.174, 8.234, 5.152], ["N", 3.174, 5.224, 5.154], ["N", 3.174, 2.228, 5.175], ["N", 3.174, 14.213, 5.196], ["N", 3.174, 11.236, 5.182], ["Ti", 1.058, 11.238, 5.2], ["Ti", 1.058, 8.228, 5.153], ["Ti", 1.058, 5.223, 5.138], ["Ti", 1.058, 2.226, 5.16], ["Ti", 1.058, 14.222, 5.193], ["Ti", 3.174, 3.741, 6.649], ["Ti", 3.174, 6.723, 6.61], ["N", 1.058, 3.717, 6.661], ["N", 1.058, 6.729, 6.635], ["N", 1.058, 0.739, 6.693], ["Ti", 3.174, 0.756, 6.697], ["Ti", 3.174, 9.721, 6.633], ["N", 1.058, 9.745, 6.665], ["N", 1.058, 12.715, 6.689], ["Ti", 3.174, 12.72, 6.704], ["Ti", 1.058, 8.251, 8.109], ["N", 3.174, 5.198, 8.121], ["Ti", 1.058, 5.236, 8.131], ["N", 3.174, 2.251, 8.152], ["N", 3.174, 8.222, 8.125], ["Ti", 1.058, 14.173, 8.184], ["Ti", 1.058, 2.219, 8.198], ["N", 3.174, 14.214, 8.211], ["N", 3.174, 11.234, 8.207], ["Ti", 1.058, 11.238, 8.218], ["N", 1.058, 6.729, 9.564], ["Ti", 3.174, 6.667, 9.587], ["Ti", 3.174, 0.795, 9.671], ["Ti", 3.174, 3.688, 9.657], ["N", 1.058, 3.752, 9.667], ["N", 1.058, 9.721, 9.656], ["Ti", 3.174, 9.712, 9.68], ["N", 1.058, 0.779, 9.709], ["N", 1.058, 12.7, 9.768], ["Ti", 3.174, 12.788, 9.833], ["Ti", 1.058, 8.131, 10.963], ["N", 3.174, 8.151, 10.98], ["Ti", 1.058, 14.363, 11.092], ["Ti", 1.058, 5.301, 11.087], ["N", 3.174, 5.298, 11.136], ["N", 3.174, 11.187, 11.173], ["Ti", 1.058, 11.115, 11.181], ["N", 3.174, 14.252, 11.237], ["N", 3.174, 2.291, 11.24], ["Ti", 1.058, 2.405, 11.314], ["Ti", 3.174, 0.745, 12.584], ["Ti", 3.174, 3.997, 12.576], ["N", 1.058, 0.762, 12.629], ["N", 1.058, 6.955, 12.642], ["N", 1.058, 3.878, 12.711], ["Ti", 3.174, 7.161, 12.747], ["Ti", 3.174, 10.897, 13.17], ["N", 1.058, 11.053, 13.198], ["N", 3.174, 8.982, 13.617], ["Ti", 1.058, 8.98, 13.649], ["Ti", 1.058, 5.411, 13.971], ["N", 3.174, 5.396, 14.03], ["N", 3.174, 0.67, 14.611], ["Ti", 1.058, 0.526, 14.62], ["N", 1.058, 13.592, 14.993], ["Ti", 3.174, 13.573, 15.14], ["Ti", 1.058, 11.536, 15.185], ["N", 3.174, 11.488, 15.243], ["N", 1.058, 9.411, 15.645], ["Ti", 3.174, 9.374, 15.681], ["Ti", 3.174, 5.312, 16.071], ["N", 1.058, 5.305, 16.124], ["N", 3.174, 7.376, 16.097], ["Ti", 1.058, 7.371, 16.162], ["N", 3.174, 3.239, 16.477], ["Ti", 1.058, 3.257, 16.591], ["Ti", 3.174, 1.181, 16.645], ["N", 1.058, 1.127, 16.684], ["N", 3.174, 13.963, 17.057], ["Ti", 1.058, 13.972, 17.117], ["Ti", 3.174, 11.823, 17.414], ["N", 1.058, 11.866, 17.393], ["Ti", 1.058, 9.787, 17.717], ["N", 3.174, 9.766, 17.759], ["N", 1.058, 7.687, 18.097], ["Ti", 3.174, 7.689, 18.108], ["Ti", 1.058, 5.581, 18.319], ["N", 3.174, 5.58, 18.324], ["N", 1.058, 3.492, 18.566], ["Ti", 3.174, 3.493, 18.602], ["Ti", 1.058, 1.393, 18.831], ["N", 3.174, 1.408, 18.846], ["Ti", 3.174, 14.277, 19.128], ["N", 1.058, 14.269, 19.199], ["N", 3.174, 12.182, 19.491], ["Ti", 1.058, 12.183, 19.51], ["N", 1.058, 10.09, 19.826], ["Ti", 3.174, 10.1, 19.837], ["N", 3.174, 7.985, 20.167], ["Ti", 1.058, 7.981, 20.14], ["N", 1.058, 5.881, 20.425], ["Ti", 3.174, 5.876, 20.457], ["N", 3.174, 3.787, 20.701], ["Ti", 1.058, 3.785, 20.664], ["N", 1.058, 1.697, 20.967], ["Ti", 3.174, 1.698, 20.993], ["N", 3.174, 14.574, 21.271], ["Ti", 1.058, 14.58, 21.286], ["N", 1.058, 12.481, 21.591], ["Ti", 3.174, 12.485, 21.584], ["N", 3.174, 10.386, 21.912], ["Ti", 1.058, 10.389, 21.932], ["N", 1.058, 8.283, 22.217], ["Ti", 3.174, 8.284, 22.227], ["N", 3.174, 6.184, 22.511], ["Ti", 1.058, 6.181, 22.534], ["N", 1.058, 4.083, 22.774], ["Ti", 3.174, 4.089, 22.804], ["N", 3.174, 1.991, 23.081], ["Ti", 1.058, 1.994, 23.106], ["N", 1.058, 14.867, 23.38], ["Ti", 3.174, 14.864, 23.406], ["N", 3.174, 12.775, 23.689], ["Ti", 1.058, 12.778, 23.676], ["N", 1.058, 10.684, 24.011], ["Ti", 3.174, 10.688, 23.988], ["N", 3.174, 8.586, 24.318], ["Ti", 1.058, 8.587, 24.296], ["N", 1.058, 6.485, 24.612], ["Ti", 3.174, 6.478, 24.571], ["N", 3.174, 4.387, 24.903], ["Ti", 1.058, 4.378, 24.887], ["N", 1.058, 2.293, 25.203], ["Ti", 3.174, 2.288, 25.171]], "upper_crystal": {"fills_the_heights_above_A": 25.34, "vectors_A": [[-4.2322, 0.0, 0.0], [0.0, -14.963, 0.0], [2.1161, -2.0948, 0.2993]], "atoms_A": [["Ti", 3.174, -3.092, 17.41], ["N", 1.058, -0.698, 19.205]]}}, "notes_on_the_results": {"doubts": ["In the transmission's longer slab r²SCAN leaves a force of 0.22 eV/Å on a relaxed atom."]}, "run_times": ["r²SCAN relaxation between two leads, in our DFT code (260 atoms): 872 s on 32 vCPUs (Intel Xeon).", "r²SCAN transmission in our DFT code (364 atoms): 232 s on one H100.", "PBEsol transmission in our DFT code (364 atoms): 234 s on one H100.", "LAK transmission in our DFT code (364 atoms): 273 s on one H100."]}